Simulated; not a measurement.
{"formula": "MnWO4", "space_group": "P2/c", "property": "the gap in a hybrid made for molecules, with unscreened exchange at long range", "method": {"name": "a long-range corrected hybrid, starting from the crystal as relaxed in r²SCAN+U (U = 1.7 eV on Mn and 3 eV on W)", "program": "dft", "settings": {"hybrid": "CAM-B3LYP"}, "run_in": "CAM-B3LYP", "as_run": ["The DFT code calculated the crystal as relaxed in r²SCAN+U, with no atom moved and in its magnetic order, in CAM-B3LYP, which has 19% exact exchange at short range and 65% at long range, with parameters fitted to molecules."], "in_general": "CAM-B3LYP (Yanai et al., 2004) and LC-ωPBE (Vydrov and Scuseria, 2006) lack a crystal's screening. Spin–orbit coupling and zero-point motion are left out. Allowing for those, in our tests CAM-B3LYP's gaps were 1 to 3 eV too wide in semiconductors and main-group oxides, and LC-ωPBE's 4 to 5, reaching 5 and 7 with partly filled d shells. CAM-B3LYP was within about 1 eV in alkali halides and alkaline-earth fluorides. The DFT code gives the levels and the moments. Our own scripts find the band edges, taking levels between the k-mesh's points from a like hybrid of shorter range."}, "notes": ["The DFT code calculated the crystal as relaxed in r²SCAN+U, with no atom moved and in its magnetic order, in CAM-B3LYP, which has 19% exact exchange at short range and 65% at long range, with parameters fitted to molecules."], "structure": {"cell": {"a": 4.824, "b": 5.771, "c": 5, "beta": 91.1}, "sites": [["Mn", "2e", 0, 0.1816, 0.25], ["W", "2f", 0.5, 0.6799, 0.25], ["O", "4g", 0.2483, 0.1263, 0.6048], ["O", "4g", 0.2898, 0.3969, 0.0578]], "relaxed_in": "r²SCAN+U (U = 1.7 eV on Mn and 3 eV on W)", "starting_structure": "a measured one from the Crystallography Open Database"}, "values": {"band_gap_by_CAM-B3LYP_in_eV": 6.36}, "notes_on_the_results": {"notes": ["Band gap (CAM-B3LYP): 6.36 eV, indirect. The least direct gap is 6.48 eV. That is in the zone of the magnetic cell, which is twice as large as the crystal's primitive cell and folds its bands. r²SCAN+U's own gap is 2.58 eV, and its least direct gap is 2.68 eV.", "Moments in CAM-B3LYP: Mn 4.21 (4.18 before) μB, with a net moment of 0.00 μB per formula unit."]}, "run_times": {"this_calculation": ["CAM-B3LYP single point (24 atoms, 24 k-points, spin-polarised): 3.4 min on 16 vCPUs (Intel Xeon).", "The DFT code, double-range-separated hybrid single point with band energies (24 atoms, 24 k-points, bands at 8 k-points, spin-polarised): 4.5 min on 16 vCPUs (AMD EPYC).", "Together these used 2.1 vCPU-hours."]}}